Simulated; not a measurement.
{"formula": "CaPd2SiAs", "space_group": "I4mm", "property": "relaxed structure and formation energy", "method": {"name": "r²SCAN", "program": "dft", "known_error": "On compounds other than oxides and halides in our tests, it missed measured formation enthalpies by 0.06 eV per atom and volumes by 1.6% on average. Its competing phases and elements may have used any of our builds. Put on one zero, their energies agreed within 0.13 meV per atom in nine of ten, but about one magnetic run in fifty ended in another state."}, "notes": ["A learned potential took the relaxation's first steps, and DFT finished it. No distortion of lower symmetry was looked for, except any that an order of spins or orbitals brings, so the crystal may be unstable against one.", "The hull is built from a list of measured and predicted phases of these elements, in the same method. Most of those were relaxed by a learned potential and then loosely by DFT, which in a few left the potential's cell as it was.", "In our tests the cohesive energies of 22 transition metals missed by 0.4 eV per atom on average, and a compound carries its elements' errors in proportion.", "The states at the Fermi level are averaged over about 0.1 eV.", "Our list of phases has no other structure of this formula, so none was compared."], "structure": {"cell": {"a": 4.197, "c": 10.195}, "sites": [["Ca", "2a", 0, 0, 0], ["Pd", "4b", 0, 0.5, 0.2437], ["Si", "2a", 0, 0, 0.6259], ["As", "2a", 0, 0, 0.3942]], "relaxed_in": "r²SCAN", "before_relaxation": {"source": "a calculated one from the Open Quantum Materials Database", "space_group": "I4mm", "cell": {"a": 4.245, "c": 10.061}, "sites": [["Ca", "2a", 0, 0, 0], ["Pd", "4b", 0, 0.5, 0.2438], ["Si", "2a", 0, 0, 0.626], ["As", "2a", 0, 0, 0.3909]]}}, "values": {"formation_energy_eV_per_atom": -0.851, "energy_above_hull_meV_per_atom": 74, "cohesive_energy_eV_per_atom": 4.42, "band_gap_eV": 0.0, "states_at_fermi_level_per_eV_per_atom": 0.43, "unenhanced_sommerfeld_coefficient_mJ_per_K2_per_mol_of_atoms": 1.01, "density_g_per_cm3": 6.58, "volume_Å3_per_atom": 17.96, "magnetic_order": "none", "dimensions_of_bonding": 3, "is_polar": true, "nearest_neighbours_Å": {"Si–As": 2.36, "Pd–Si": 2.42, "Ca–As": 3.16}, "neighbours": {"Ca": "4 As at 3.16 Å [CaAs₄, all to one side, with angles of 83 and 140°]", "Pd": "2 Si at 2.42 Å, 2 As at 2.60 Å and 4 Pd at 2.97 Å", "Si": "1 As at 2.36 Å and 4 Pd at 2.42 Å", "As": "1 Si at 2.36 Å, 4 Pd at 2.60 Å and 4 Ca at 3.16 Å"}, "shortest_distances_of_other_pairs_Å": {"Ca–Si": 3.23, "Ca–Pd": 3.25}, "lowest_mixture_of_other_formulas": [{"formula": "Pd2Si", "space_group": "P-62m", "share_of_atoms": 0.6, "formation_energy_eV_per_atom": -0.683, "structure_is_from": "the Materials Project"}, {"formula": "CaAs", "space_group": "P-62m", "share_of_atoms": 0.4, "formation_energy_eV_per_atom": -1.288, "structure_is_from": "the Materials Project"}], "energy_above_that_mixture_meV_per_atom": 74}, "notes_on_the_results": {"notes": ["Through its 4 As, Ca shares edges with 4 Ca, and corners with 4 Ca (Ca–As–Ca 140°). That count leaves out Pd and Si.", "The formation energy is relative to fcc Ca, fcc Pd (ferromagnetic in r²SCAN, unlike the real metal; the moments lower that metal by about 10 meV per Pd atom), diamond Si and black As (not its usual form).", "No lower state came from starting with parallel spins."]}, "run_times": {"relaxation_and_ground_state": ["The learned potential PET-MAD, first guess at the structure, which DFT may not use (5 atoms): 16 s on 4 vCPUs (AMD EPYC).", "r²SCAN single point, 5 runs (5 atoms): from 7 s (400 k-points, light settings) to 12 s (972 k-points) on 4 vCPUs (AMD EPYC), summing to 48 s.", "r²SCAN relaxation (5 atoms, 400 k-points, 5 steps): 14 s on 4 vCPUs (AMD EPYC).", "r²SCAN single point with band energies (5 atoms, 512 k-points, bands at 210 k-points): 20 s on 4 vCPUs (AMD EPYC).", "Together these used 6.5 vCPU-minutes."]}}